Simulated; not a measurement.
{"formula": "MgTiCoIr", "space_group": "F-43m", "property": "relaxed structure and formation energy", "method": {"name": "r²SCAN", "program": "dft", "known_error": "On magnetic metals in our tests, it missed measured formation enthalpies by 0.08 eV per atom and volumes by 2% on average. Its competing phases and elements may have used any of our builds. Put on one zero, their energies agreed within 0.13 meV per atom in nine of ten, but about one magnetic run in fifty ended in another state."}, "notes": ["A learned potential took the relaxation's first steps, and DFT finished it. No distortion of lower symmetry was looked for, except any that an order of spins or orbitals brings, so the crystal may be unstable against one.", "The values with spin–orbit coupling rest on a further run, with no atom moved and the spins started along c. All the others leave it out.", "The hull is built from a list of measured and predicted phases of these elements, in the same method. Most of those were relaxed by a learned potential and then loosely by DFT, which in a few left the potential's cell as it was.", "In our tests the cohesive energies of 22 transition metals missed by 0.4 eV per atom on average, and a compound carries its elements' errors in proportion.", "The states at the Fermi level are averaged over about 0.1 eV.", "Our list of phases has no other structure of this formula, so none was compared.", "r²SCAN puts the magnetic metals Cr, Fe and Co too low in energy beside many of their compounds, so one that has been made can seem unstable, most of all where that element is among its competing phases. In our tests, the formation energies of CoSb, Co₂P, Zr₂Co, HfCo₂, FeGe, FeSi and Cr₃Si lay about 0.1 to 0.2 eV per atom above measured ones, but those of Pt's alloys with Cr or Fe (CrPt₃, FePt, FePt₃ and Fe₃Pt) lay about as far below.", "r²SCAN can give a metal moments that are too large, or that the real one lacks, and can choose the wrong order."], "caution": "Some of these results are doubtful; see the notes after them.", "values": {"formation_energy_eV_per_atom": -0.515, "energy_above_hull_meV_per_atom": 27, "cohesive_energy_eV_per_atom": 5.08, "band_gap_eV": 0.0, "states_at_fermi_level_per_eV_per_atom": 0.32, "unenhanced_sommerfeld_coefficient_mJ_per_K2_per_mol_of_atoms": 0.75, "density_g_per_cm3": 9.6, "volume_Å3_per_atom": 13.98, "magnetic_order": "antiferromagnetic", "kind_of_order_is_decided_in_this_method": true, "net_moment_μB_per_formula_unit": 0.0, "formation_energy_with_spin_orbit_eV_per_atom": -0.509, "band_gap_with_spin_orbit_eV": 0.0, "states_at_fermi_level_with_spin_orbit_per_eV_per_atom": 0.29, "dimensions_of_bonding": 3, "is_polar": false, "nearest_neighbours_Å": {"Mg–Ir": 2.63, "Ti–Co": 2.63}, "neighbours": {"Mg": "4 Ir at 2.63 Å, 4 Co at 2.63 Å and 6 Ti at 3.04 Å", "Ti": "4 Co at 2.63 Å, 4 Ir at 2.63 Å and 6 Mg at 3.04 Å", "Co": "4 Ti at 2.63 Å, 4 Mg at 2.63 Å and 6 Ir at 3.04 Å", "Ir": "4 Mg at 2.63 Å, 4 Ti at 2.63 Å and 6 Co at 3.04 Å"}, "lowest_mixture_of_other_formulas": [{"formula": "Ti2CoIr", "space_group": "Fm-3m", "share_of_atoms": 0.373, "formation_energy_eV_per_atom": -0.734, "structure_is_from": "the Materials Project"}, {"formula": "MgTiIr2", "space_group": "Fm-3m", "share_of_atoms": 0.254, "formation_energy_eV_per_atom": -0.861, "structure_is_from": "the Materials Project"}, {"formula": "Mg44Ir7", "space_group": "F-43m", "share_of_atoms": 0.216, "formation_energy_eV_per_atom": -0.228, "structure_is_from": "the Materials Project"}, {"formula": "Co", "share_of_atoms": 0.157}], "energy_above_that_mixture_meV_per_atom": 27}, "structure": {"cell": {"a": 6.07}, "sites": [["Mg", "4a", 0, 0, 0], ["Ti", "4b", 0.5, 0.5, 0.5], ["Co", "4c", 0.25, 0.25, 0.25], ["Ir", "4d", 0.75, 0.75, 0.75]], "relaxed_in": "r²SCAN", "before_relaxation": {"source": "a calculated one from the Alexandria database", "space_group": "F-43m", "cell": {"a": 6.086}, "sites": [["Mg", "4a", 0, 0, 0], ["Ti", "4b", 0.5, 0.5, 0.5], ["Co", "4c", 0.25, 0.25, 0.25], ["Ir", "4d", 0.75, 0.75, 0.75]]}}, "notes_on_the_results": {"notes": ["The formation energy is relative to hcp Mg, ω-Ti (lower in r²SCAN than its usual form), ferromagnetic fcc Co (lower in r²SCAN than its usual form) and fcc Ir.", "In its magnetic order, a distortion strains the crystal by up to 0.2%, which is averaged out in the structure that is given."]}, "run_times": {"relaxation_and_ground_state": ["The learned potential PET-OMat, first guess at the structure, which DFT may not use (4 atoms): 11 s on 4 vCPUs (AMD EPYC).", "r²SCAN single point (4 atoms, 6×6×6 k-mesh, spin-polarised): 12 s on 4 vCPUs (AMD EPYC).", "r²SCAN relaxation (4 atoms, 9×9×9 k-mesh, spin-polarised, 5 steps): 19 s on 4 vCPUs (AMD EPYC).", "r²SCAN relaxation, 2 runs (spin-polarised, 4 steps): 14 s (4 atoms, 16×16×16 k-mesh) and 71 s (16 atoms, 1,024 k-points) on 16 vCPUs (AMD EPYC).", "r²SCAN single point, 10 runs: from 5 s (4 atoms, 8×8×8 k-mesh, light settings) to 49 s (8 atoms, 768 k-points, spin-polarised) on 4 vCPUs (AMD EPYC), summing to 3.5 min.", "r²SCAN single point, 2 runs (16 atoms, 1,024 k-points, spin-polarised): 27 to 43 s each on 16 vCPUs (AMD EPYC).", "r²SCAN single point with band energies (8 atoms, 768 k-points, bands at 193 k-points, spin-polarised): 25 s on 16 vCPUs (AMD EPYC).", "r²SCAN single point with density of states (8 atoms, 245 k-points, 1,960-point k-mesh for the density of states, spin-polarised): 19 s on 16 vCPUs (AMD EPYC).", "r²SCAN+SOC single point with density of states (8 atoms, 245 k-points, 1,960-point k-mesh for the density of states): 38 s on 16 vCPUs (AMD EPYC).", "Together these used 80 vCPU-minutes."]}}